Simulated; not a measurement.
{"formula": "Na3Ca3GaP4", "space_group": "P6_3mc", "property": "large polarons", "method": {"name": "r²SCAN, by Fröhlich's model and Feynman's solution of it, from the band masses, the Born charges and the vibrations at Γ", "program": "dft", "known_error": "In our tests on six simple semiconductors and halides, the electrons' coupling lay within 20% of the value that follows from measurements in five (listed by Devreese, arXiv:cond-mat/0004497) and was half of it in CuCl (whose measured phonon we took from memory), and holes, edges of d or f bands and compounds of Pb, Bi or Po weren't tested."}, "notes": ["Masses are in electron masses, at the polar phonons' energy from each band edge, and α is the Fröhlich coupling. The model leaves out short-range forces, which can trap a carrier whatever its α.", "The remaining notes are on the crystal's structure and ground state.", "The gap in r²SCAN is typically 20 to 30% too narrow, by our tests."], "caution": "Some of these results are doubtful; see the notes after them.", "structure": {"cell": {"a": 9.15, "c": 7.017}, "sites": [["Na", "6c", 0.1364, 0.8636, 0], ["Ca", "6c", 0.4757, 0.5243, 0.3272], ["Ga", "2b", "1/3", "2/3", 0.7064], ["P", "2b", "1/3", "2/3", 0.0551], ["P", "6c", 0.1913, 0.8087, 0.5998]], "relaxed_in": "r²SCAN", "starting_structure": "a measured one from the Crystallography Open Database"}, "values": {"electron_frohlich_coupling": 0.945, "electron_polaron_binding_meV": 34, "electron_polaron_mass_m_e": 0.43, "hole_frohlich_coupling": 1.17, "hole_polaron_binding_meV": 42, "hole_polaron_mass_m_e": 0.58, "mean_longitudinal_polar_phonon_meV": 35}, "ground_state": {"method": "r²SCAN", "program": "dft", "energy_above_hull_meV_per_atom": 0, "magnetic_order": "none"}, "notes_on_the_results": {"notes": ["ε∞ is 6.70 and ε₀ is 14.4, and 1/ε∞ − 1/ε₀, as a mean over directions, is 0.0797. The longitudinal polar modes that screen most lie between 26 and 44 meV.", "Electrons, at Γ: the conductivity mass is 0.36, and α uses ⟨√m⟩² = 0.36. Summed over the polar modes, α is 0.94, and with a mean phonon of 35 meV the length √(ħ/2mω) is 17.3 Å. The polaron is bound by 33.9 meV, and its mass is 0.43.", "Holes, at Γ: the conductivity mass is 0.44, and α uses ⟨√m⟩² = 0.54. Summed over the polar modes, α is 1.17, and with a mean phonon of 35 meV the length √(ħ/2mω) is 14.1 Å. The polaron is bound by 41.8 meV, and its mass is 0.58. With the band's anisotropy, the coupling is taken to add to the polaron's mass as α = 1.53 would in a round band. By direction and band, the masses run from about 0.18 to 1.1 or more, so one mass stands for them only roughly.", "With so narrow a calculated gap, ε∞ and a light band's mass can be far off, and the polarons' values with them."]}, "run_times": {"this_property": ["r²SCAN DFPT Γ-point phonons, permittivity and Born charges with their ground state (22 atoms, 80 k-points, further k-points of its own for the field's response): 2.2 min on 16 vCPUs (AMD EPYC).", "r²SCAN single point with band energies (22 atoms, 36 k-points, bands at 42 k-points): 21 s on 16 vCPUs (AMD EPYC).", "Together these used 41 vCPU-minutes."]}}